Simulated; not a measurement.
{"title": "Co-reactant's ligand exchange, on hydroxylated bixbyite In₂O₃(111), with 3.4 bridging OH per nm²: first InMe₂(dmp) binds at O–H and loses Me as CH₄; and in this step H₂O replaces the grafted group's Me with OH, releasing CH₄", "sort": "co-reactant's ligand exchange", "process": "Steps of this sort occur in a co-reactant's half-cycle of atomic layer deposition. These molecules and this surface are one of many combinations that were calculated for comparison, and need not be a working process.", "equation": "O–InMe(dmp)* + H₂O → O–In(OH)(dmp)* + CH₄", "notation": "A star marks what is bound to the surface. The atoms before a grafted atom count the surface's hydrogens that its ligands have taken, and it may be bonded to more. Me is methyl and dmp is 3-dimethylaminopropyl.", "surface": "hydroxylated bixbyite In₂O₃(111), with 3.4 bridging OH per nm², carrying the product of O–H* + InMe₂(dmp) → O–InMe(dmp)* + CH₄. Its In atom is bonded to one O and one OH of the face's own", "molecules": ["InMe₂(dmp), (3-dimethylaminopropyl)dimethylindium (DADI)", "H₂O, water", "CH₄, methane"], "series": [{"series": "on several surfaces: first InMe₂(dmp) binds at X–H and loses Me as CH₄; and in this step H₂O replaces the grafted group's Me with OH, releasing CH₄", "what_changes": "the surface", "here": "hydroxylated bixbyite In₂O₃(111), with 3.4 bridging OH per nm²"}, {"series": "on hydroxylated bixbyite In₂O₃(111), with 3.4 bridging OH per nm²: first a precursor of In binds at O–H and loses Me as CH₄; and in this step H₂O replaces the grafted group's Me with OH, releasing CH₄", "what_changes": "the rest of the precursor", "here": "InMe₂(dmp)"}], "method": {"slab": "The slab was cut from the bulk crystal, with 3 trilayers, of which the lowest is held. Water was split on it, at places that were sought with the learned potential PET-MAD and ranked in r²SCAN+rVV10. Its back has the same ending, which is held too. The cell has r²SCAN+rVV10's own lattice constants. For this record DFT relaxed all but the 49 held atoms of the slab's 160 (In₄₉C₆H₂₆NO₇₈), in a periodic cell of 14.32 by 14.32 Å at 120° (1.78 nm²) that is 27.5 Å high.", "dft": "Plane-wave PAW DFT in our DFT code, with a cutoff of 540 eV (around which the plane waves fade out), the Γ point alone, Gaussian smearing of 0.01 eV and a dipole correction. Each gas is one molecule in a box, at the same cutoff. Structures were converged on r²SCAN+rVV10's own forces, to 0.03 eV/Å unless a doubt says otherwise, by our optimiser, in which a learned potential only chooses the next point. Each energy is then a single point with a search for lower electronic states, magnetic ones included. The values in HSE06-D3(BJ), rev-vdW-DF2, RPBE and ωB97M-V are such single points on r²SCAN+rVV10's structures, and not those methods' own minima or saddles. RPBE has no dispersion term, so can put a state that dispersion binds, as it does a large adsorbed molecule, far too high.", "search": "Paths were searched with the potential PET-MAD (PET-MAD-S 1.6, learned from r²SCAN without spin), with D3(BJ) added. From 4 choices of reacting atoms it relaxed 196 poses with the bonds half made, tried to climb from 32 of them to saddles, and drove the bonds from 20 other starts, and found 44 paths, repeats included. The choices were of these sorts: at the grafted In, with the molecule's hydrogen going straight to the Me; at the grafted In, with the molecule's proton passed on by an OH bonded to three In; at the grafted In, with the molecule's proton passed on by an OH bonded to two In. A second learned potential made 165 further searches for saddles and relaxed 200 poses of the adsorbed gas. 6 of the lowest paths were then tried in DFT. The record gives one that runs downhill from the gas if there is one, and otherwise the lowest, preferring those without side reactions. Each saddle has a negative curvature in DFT, and was followed down on both sides. A lower path, or another reaction altogether, may exist. Any barrier between the gas and the path's start wasn't searched for in DFT.", "zero_point_terms": "They are harmonic, from the vibrations of 15 atoms at and around the reacting bonds, with all the others held. Each is for r²SCAN+rVV10's own states, and needn't suit a method whose value is between others.", "warnings": "The optimiser's points go through the program's interface for dynamics, which can warn of a trajectory's energy whenever the search jumps to an unrelated structure. A real change of electronic state at a given structure shows against its single point, and is then listed as a doubt."}, "known_errors": ["This sort of step missed our check against measurements. Against 4 measured apparent activation energies, of silanes with silica's OH and of water with Al–CH₃, with zero-point terms added, r²SCAN+rVV10 was off by 0.27 eV on average (31% of their mean size), and too low in 2. On the same structures the error was 0.26 eV (30%) in HSE06-D3(BJ), 0.28 eV (33%) in rev-vdW-DF2, 0.48 eV (56%) in RPBE. Of 5 differences over 0.3 eV between those cases, r²SCAN+rVV10 had the right sign in 3, and was off by 0.45 eV (55%) on average. One reference was measured in supercritical CO₂, and one is our slope through two measured rates. No barrier of a metal precursor, or on a nitride, was checked. As a rough test of energies, one molecule's ligand exchanges in r²SCAN+rVV10 released this share of a whole cycle's measured heat, which includes the film's condensation: 72% for Al₂O₃.", "In 97 random steps of this kind, searched with one potential, a second search with twice the tries found a path more than 0.1 eV lower, or one with no barrier, in 16, where barriers averaged 0.9 eV. Three slower ones hadn't ended, and neither search can find a mechanism that wasn't among its routes.", "On our structures, mostly of non-metals, VASP's single points repeated 133 of r²SCAN+rVV10's barriers to 0.008 eV on average (1% of their mean size), and 159 reaction energies to 0.012 eV (1%). A finer k-mesh moved such values by under 0.01 eV on average (under 1%), and by 0.17 eV at most.", "Energies are electronic ones, extrapolated to no smearing, with no zero-point, thermal or entropy terms and no spin–orbit coupling. They hold for this slab and coverage, and the slab's size wasn't varied for this case."], "doubts": ["Some of these results are doubtful; see the notes after them."], "reacting_bonds": {"site_and_mechanism": "at the grafted In, with the molecule's proton passed on by an OH bonded to two In", "bonds_to_form": ["In138–O161", "H162–O130", "H137–C139"], "bonds_to_break": ["O161–H162", "O130–H137", "In138–C139"]}, "outcome": "Two saddles were found on the path.", "values": [{"quantity": "barrier, for a part of the step", "definition": "The energy of saddle 2 less that of the adsorbed complex. It's the path's largest rise from a minimum to a later saddle. The path itself starts 0.77 eV above the latter, and no barrier between those two was calculated.", "eV": {"r²SCAN+rVV10": 1.47, "HSE06-D3(BJ)": 1.56, "rev-vdW-DF2": 1.34, "RPBE": 1.25, "ωB97M-V": 1.65}, "agreement": "The slab's 4 methods with dispersion span 0.31 eV, or 21% of r²SCAN+rVV10's value.", "zero_point_term_to_add_eV": {"r²SCAN+rVV10": -0.18}}, {"quantity": "saddle's energy from the gas, for a part of the step", "definition": "The energy of saddle 2 less that of the reactants apart. It's negative where the saddle lies below the gas's level.", "eV": {"r²SCAN+rVV10": 0.31, "HSE06-D3(BJ)": 0.48, "rev-vdW-DF2": 0.35, "RPBE": 0.77, "ωB97M-V": 0.57}, "agreement": "The slab's 4 methods with dispersion agree on the sign, and span 0.26 eV, or 84% of r²SCAN+rVV10's value. RPBE, without dispersion, has the same sign as r²SCAN+rVV10.", "zero_point_term_to_add_eV": {"r²SCAN+rVV10": -0.06}}, {"quantity": "reverse barrier, for a part of the step", "definition": "The energy of saddle 2 less that of the path's end. It's the largest such rise on the way back from the path's end.", "eV": {"r²SCAN+rVV10": 1.32, "HSE06-D3(BJ)": 1.25, "rev-vdW-DF2": 1.32, "RPBE": 1.43, "ωB97M-V": 1.46}, "agreement": "The slab's 4 methods with dispersion span 0.21 eV, or 16% of r²SCAN+rVV10's value.", "zero_point_term_to_add_eV": {"r²SCAN+rVV10": -0.08}}, {"quantity": "adsorption energy", "definition": "The energy of the adsorbed complex less that of the reactants apart. It's negative where the gas binds, before it reacts. Only places near the reacting sites were searched.", "eV": {"r²SCAN+rVV10": -1.16, "HSE06-D3(BJ)": -1.08, "rev-vdW-DF2": -1.0, "RPBE": -0.49, "ωB97M-V": -1.08}, "agreement": "The slab's 4 methods with dispersion agree on the sign, and span 0.16 eV, or 14% of r²SCAN+rVV10's value. RPBE, without dispersion, has the same sign as r²SCAN+rVV10.", "zero_point_term_to_add_eV": {"r²SCAN+rVV10": 0.12}}, {"quantity": "reaction energy", "definition": "The energy of the products apart less that of the reactants apart. It's negative where the step releases energy. The surface after was relaxed from this path's end, and may not be in its lowest form.", "eV": {"r²SCAN+rVV10": -0.78, "HSE06-D3(BJ)": -0.52, "rev-vdW-DF2": -0.79, "RPBE": -0.8, "ωB97M-V": -0.64}, "agreement": "The slab's 4 methods with dispersion agree on the sign, and span 0.27 eV, or 35% of r²SCAN+rVV10's value. RPBE, without dispersion, has the same sign as r²SCAN+rVV10.", "zero_point_term_to_add_eV": {"r²SCAN+rVV10": -0.01}}, {"quantity": "reaction energy to the lowest product found", "definition": "The same equation's energy, to the lowest product of a separate search over sites and conformers, which a learned potential proposed and DFT relaxed. No path to that product was calculated. This case's series take this value. Its route or site, before it relaxed: at the grafted In, with the molecule's hydrogen going straight to the Me. In it In138 is bonded to O161, O128, O130 and C143; O161 is bonded to H163 and In138.", "eV": {"r²SCAN+rVV10": -0.98, "HSE06-D3(BJ)": -0.84, "rev-vdW-DF2": -0.94, "RPBE": -0.92, "ωB97M-V": -0.87}, "agreement": "The slab's 4 methods with dispersion agree on the sign, and span 0.14 eV, or 14% of r²SCAN+rVV10's value. RPBE, without dispersion, has the same sign as r²SCAN+rVV10."}, {"quantity": "reaction energy before anything leaves", "definition": "The energy of the path's end less that of the reactants apart.", "eV": {"r²SCAN+rVV10": -1.02, "HSE06-D3(BJ)": -0.77, "rev-vdW-DF2": -0.97, "RPBE": -0.67, "ωB97M-V": -0.9}, "agreement": "The slab's 4 methods with dispersion agree on the sign, and span 0.25 eV, or 25% of r²SCAN+rVV10's value. RPBE, without dispersion, has the same sign as r²SCAN+rVV10.", "zero_point_term_to_add_eV": {"r²SCAN+rVV10": 0.03}}, {"quantity": "desorption energy of what leaves", "definition": "The energy of the products apart less that of the path's end. It includes the surface's relaxation afterwards, and no barrier to it was searched for.", "eV": {"r²SCAN+rVV10": 0.24, "HSE06-D3(BJ)": 0.25, "rev-vdW-DF2": 0.19, "RPBE": -0.13, "ωB97M-V": 0.25}, "agreement": "The slab's 4 methods with dispersion agree on the sign, and span 0.06 eV, or 25% of r²SCAN+rVV10's value. RPBE, without dispersion, has the opposite sign to r²SCAN+rVV10.", "zero_point_term_to_add_eV": {"r²SCAN+rVV10": -0.04}}], "notes": ["Where two minima follow each other on the path, the saddle between them wasn't located. They can differ in conformation or in bonding.", "No rate is given, since the barrier or the vibrations that were calculated don't support one."], "states": {"about": "All of these are r²SCAN+rVV10's, unless a key names another method. An atom's number is its place in the cell, and a bonded neighbour is any atom within about 1.3 times the sum of the covalent radii, which at a saddle can be a mere contact. Energies count from the surface before the step, with any arriving gas far away. An imaginary wavenumber is from DFT's curvature along a direction that the optimiser's model gave, so its size is a lower limit. Stiff vibrations are the harmonic ones above 1300 cm⁻¹, of the atoms around the reacting bonds alone. A slab's gap and edges are those of the whole thin slab at its k-points, surface states and underside included, so they aren't the material's own. Where a molecule has no bound empty level, its LUMO is a state of its box. The dipole is the whole cell's, and is positive where its positive end is on top.", "in_order": [{"state": "the surface before the step", "is": "a minimum", "lengths_Å": {"H137–C139": 3.45, "O130–H137": 0.97, "In138–C139": 2.17}, "bonded_neighbours_Å": {"O130": "H137 0.97, In138 2.19, In115 2.19", "H137": "O130 0.97", "In138": "O128 2.13, O130 2.19, C143 2.16, C139 2.17", "C139": "H142 1.09, H141 1.09, H140 1.09, In138 2.17"}, "bader_charges_e": {"O130": -1.25, "H137": 0.58, "In138": 1.45, "C139": -0.37}, "gap_eV": {"r²SCAN+rVV10": 1.78, "HSE06-D3(BJ)": 2.61}, "band_edges_from_the_vacuum_eV": {"r²SCAN+rVV10": {"highest_filled": -5.72, "lowest_empty": -3.94}, "HSE06-D3(BJ)": {"highest_filled": -6.26, "lowest_empty": -3.65}}, "dipole_e_Å": 0.04}, {"state": "the arriving gas", "is": "a molecule of H₂O", "lengths_Å": {"O161–H162": 0.96}, "stiff_vibrations_per_cm": [1642, 3811, 3913], "bonded_neighbours_Å": {"O161": "H162 0.96, H163 0.96", "H162": "O161 0.96"}, "bader_charges_e": {"O161": -1.13, "H162": 0.57}, "homo_lumo_gap_eV": {"r²SCAN+rVV10": 7.22, "HSE06-D3(BJ)": 7.97}}, {"state": "the adsorbed complex", "is": "a minimum off the path, the lowest that was found with the gas whole, which may lie at another site", "energy_eV": -1.16, "lengths_Å": {"O161–H162": 0.98, "O161–In109": 2.3, "H163–O130": 1.62}, "bonded_neighbours_Å": {"In109": "O118 2.11, O95 2.15, O84 2.17, O122 2.25, O99 2.25, O161 2.30", "O130": "H137 0.98, In138 2.21, In115 2.26", "O161": "H162 0.98, H163 1.01, In109 2.30", "H162": "O161 0.98", "H163": "O161 1.01"}, "bader_charges_e": {"In109": 1.96, "O130": -1.27, "O161": -1.25, "H162": 0.61, "H163": 0.64, "sum over the atoms from the gas": 0.01}, "gap_eV": {"r²SCAN+rVV10": 1.82, "HSE06-D3(BJ)": 2.78}, "dipole_e_Å": 0.08, "other_bonds_since_the_reactants": "In109–O161 formed"}, {"state": "the path's start", "is": "a minimum", "energy_eV": -0.39, "lengths_Å": {"In138–O161": 2.84, "H162–O130": 1.87, "H137–C139": 3.5, "O161–H162": 0.98, "O130–H137": 0.97, "In138–C139": 2.17}}, {"state": "saddle 1", "is": "a saddle", "energy_eV": -0.17, "lengths_Å": {"In138–O161": 2.42, "H162–O130": 1.53, "H137–C139": 4.25, "O161–H162": 1.02, "O130–H137": 0.97, "In138–C139": 2.17}, "angles_deg": {"H162–O161–In138": 84, "C139–In138–O161": 90, "O161–H162–O130": 160, "H137–O130–H162": 97, "O130–H137–C139": 80, "In138–C139–H137": 53}, "imaginary_wavenumber_per_cm": 106, "bonded_neighbours_Å": {"O130": "H137 0.97, In115 2.16", "H137": "O130 0.97", "In138": "O128 2.14, O161 2.42, C143 2.15, C139 2.17", "C139": "H142 1.09, H141 1.09, H140 1.09, In138 2.17", "O161": "H163 0.96, H162 1.02, In138 2.42", "H162": "O161 1.02"}, "bader_charges_e": {"O130": -1.27, "H137": 0.56, "In138": 1.45, "C139": -0.37, "O161": -1.22, "H162": 0.64}, "gap_eV": {"r²SCAN+rVV10": 1.8, "HSE06-D3(BJ)": 2.74}, "dipole_e_Å": 0.09, "other_bonds_since_the_reactants": "O130–In138 parted"}, {"state": "intermediate 1", "is": "a minimum", "energy_eV": -0.56, "lengths_Å": {"In138–O161": 2.23, "H162–O130": 1.36, "H137–C139": 5.91, "O161–H162": 1.09, "O130–H137": 0.96, "In138–C139": 2.17}, "other_bonds_since_the_reactants": "O130–In138 parted"}, {"state": "intermediate 2", "is": "a minimum", "energy_eV": -0.38, "lengths_Å": {"In138–O161": 2.1, "H162–O130": 1.0, "H137–C139": 2.55, "O161–H162": 5.71, "O130–H137": 0.97, "In138–C139": 2.19}, "other_bonds_since_the_reactants": "O130–In138 parted"}, {"state": "saddle 2", "is": "a saddle", "energy_eV": 0.31, "lengths_Å": {"In138–O161": 2.07, "H162–O130": 0.97, "H137–C139": 1.37, "O161–H162": 5.45, "O130–H137": 1.29, "In138–C139": 2.42}, "angles_deg": {"H162–O161–In138": 36, "C139–In138–O161": 94, "O161–H162–O130": 52, "H137–O130–H162": 99, "O130–H137–C139": 160, "In138–C139–H137": 70}, "imaginary_wavenumber_per_cm": 1095, "bonded_neighbours_Å": {"O130": "H162 0.97, In115 2.19", "H137": "C139 1.37", "In138": "O161 2.07, O128 2.08, C143 2.16, C139 2.42", "C139": "H142 1.09, H140 1.09, H141 1.10, H137 1.37, In138 2.42", "O161": "H163 0.96, In138 2.07", "H162": "O130 0.97"}, "bader_charges_e": {"O130": -1.19, "H137": 0.43, "In138": 1.56, "C139": -0.44, "O161": -1.23, "H162": 0.55}, "gap_eV": {"r²SCAN+rVV10": 1.81, "HSE06-D3(BJ)": 2.78}, "dipole_e_Å": 0.21, "other_bonds_since_the_reactants": "O130–In138 parted"}, {"state": "the path's end", "is": "a minimum", "energy_eV": -1.02, "lengths_Å": {"In138–O161": 2.06, "H162–O130": 0.96, "H137–C139": 1.09, "O161–H162": 6.6, "O130–H137": 3.18, "In138–C139": 3.81}, "bonded_neighbours_Å": {"O130": "H162 0.96, In115 2.23, In109 2.34", "H137": "C139 1.09", "In138": "O161 2.06, O128 2.16, O125 2.19, C143 2.15", "C139": "H142 1.09, H137 1.09, H141 1.09, H140 1.09", "O161": "H163 0.96, In138 2.06", "H162": "O130 0.96"}, "bader_charges_e": {"O130": -1.23, "H137": -0.01, "In138": 1.61, "C139": -0.01, "O161": -1.24, "H162": 0.55}, "gap_eV": {"r²SCAN+rVV10": 1.78, "HSE06-D3(BJ)": 2.75}, "dipole_e_Å": 0.22, "other_bonds_since_the_reactants": "In109–O130 and O125–In138 formed, and O130–In138 parted"}, {"state": "the surface after the step", "is": "a minimum", "lengths_Å": {"In138–O161": 2.06, "H162–O130": 0.96, "O161–H162": 6.64}, "stiff_vibrations_per_cm": [1449, 3042, 3099, 3798, 3858], "bonded_neighbours_Å": {"O130": "H162 0.96, In115 2.23, In109 2.34", "In138": "O161 2.06, O128 2.16, O125 2.19, C143 2.15", "O161": "H163 0.96, In138 2.06", "H162": "O130 0.96"}, "bader_charges_e": {"O130": -1.23, "In138": 1.6, "O161": -1.24, "H162": 0.55}, "gap_eV": {"r²SCAN+rVV10": 1.77, "HSE06-D3(BJ)": 2.74}, "band_edges_from_the_vacuum_eV": {"r²SCAN+rVV10": {"highest_filled": -5.56, "lowest_empty": -3.78}, "HSE06-D3(BJ)": {"highest_filled": -6.24, "lowest_empty": -3.49}}, "dipole_e_Å": 0.23, "other_bonds_since_the_reactants": "In109–O130 and O125–In138 formed, and O130–In138 parted"}, {"state": "the leaving gas", "is": "a molecule of CH₄", "lengths_Å": {"H137–C139": 1.09}, "bonded_neighbours_Å": {"H137": "C139 1.09", "C139": "H142 1.09, H137 1.09, H140 1.09, H141 1.09"}, "bader_charges_e": {"H137": 0.0, "C139": 0.02}, "homo_lumo_gap_eV": {"r²SCAN+rVV10": 9.74, "HSE06-D3(BJ)": 10.18}}]}, "structures": {"about": "Positions in Å of the reacting groups and the atoms that hold them, with the vacuum along +z. The slab is periodic in its plane, so two bonded atoms may be printed a cell apart. The minima and saddles are r²SCAN+rVV10's.", "the path's start": "In109 -0.05 12.49 14.19; In115 3.84 12.58 14.44; O125 6.93 8.30 15.06; O128 5.61 11.40 15.30; O130 3.50 12.69 16.63; H137 3.62 13.66 16.58; In138 5.29 11.63 17.43; C139 6.64 13.11 18.25; H140 6.22 14.11 18.12; H141 7.64 13.09 17.82; H142 6.74 12.94 19.32; C143 4.45 9.69 17.85; O161 3.37 12.47 19.35; H162 3.06 12.68 18.45; H163 3.45 13.31 19.80", "saddle 1": "In109 -0.03 12.49 14.19; In115 3.83 12.58 14.48; O125 6.94 8.30 15.07; O128 5.61 11.41 15.34; O130 3.28 12.66 16.57; H137 3.32 13.63 16.54; In138 5.67 11.33 17.48; C139 7.14 12.76 18.20; H140 6.66 13.74 18.27; H141 8.03 12.86 17.58; H142 7.45 12.48 19.21; C143 4.71 9.42 17.79; O161 4.02 12.30 18.95; H162 3.54 12.51 18.08; H163 4.27 13.15 19.33", "saddle 2": "In109 -0.03 12.49 14.18; In115 3.83 12.59 14.44; O125 6.93 8.32 15.08; O128 5.60 11.41 15.34; O130 3.03 12.44 16.48; H137 4.02 12.55 17.30; In138 5.82 11.07 17.38; C139 4.80 13.07 18.30; H140 4.78 14.07 17.86; H141 5.80 13.00 18.76; H142 4.08 13.01 19.11; C143 4.73 9.28 17.90; O161 7.75 11.74 17.67; H162 2.66 13.32 16.56; H163 8.18 11.40 18.45", "the path's end": "In109 0.19 12.43 14.31; In115 3.72 12.55 14.49; O125 6.92 8.43 15.24; O128 5.61 11.20 15.41; O130 1.97 12.08 15.79; H137 4.35 12.22 17.89; In138 6.23 9.74 16.86; C139 4.94 13.12 18.06; H140 4.70 13.85 17.28; H141 6.00 12.86 18.03; H142 4.70 13.54 19.04; C143 4.61 8.95 18.04; O161 8.05 10.40 17.55; H162 1.94 12.66 16.56; H163 8.13 10.47 18.51"}, "notes_on_the_results": {"doubts": ["O161–H162 parted between intermediate 1 and intermediate 2, where no saddle was located, so the saddles given are those of other parts of the step.", "The path's start lies 0.77 eV above the adsorbed complex. No path up to it was converged, so a higher saddle may lie there. Or a much easier way may start from that complex.", "In the adsorbed complex, from which the barrier counts, the gas is bonded to In109 and not to the reacting site. It binds there by 1.16 eV in r²SCAN+rVV10, so much of that value may be its release, and not the reaction's own barrier."]}, "run_times": ["search for the lowest product with the learned potential PET-MAD and D3(BJ), 2 runs (163 to 165 atoms): 787 to 1,225 s each on 16 vCPUs (AMD EPYC).", "first guesses at the step's saddles with the learned potential PET-MAD and D3(BJ), 2 runs (163 to 165 atoms): 684 to 1,052 s each on 16 vCPUs (AMD EPYC).", "relaxations with a learned potential, and not DFT, 3 runs (158 to 163 atoms): 37 to 51 s each on one shared H100.", "checks of the proposed structures with the learned potential PET-MAD and D3(BJ), 3 runs (163 to 165 atoms): 68 to 588 s each on 8 vCPUs (AMD EPYC).", "r²SCAN+rVV10 relaxation in our DFT code, with the learned potential PET-MAD choosing the steps, 15 runs (138 to 163 atoms): 63 to 308 s each on 16 vCPUs (AMD EPYC, Intel Xeon).", "r²SCAN+rVV10 single point in our DFT code, with a search for lower electronic states, 21 runs (138 to 163 atoms): 74 to 405 s each on 16 vCPUs (AMD EPYC, AMD EPYC 9755, Intel Xeon, Intel Xeon 6975P-C).", "r²SCAN+rVV10 relaxation of a molecule in our DFT code, with the learned potential PET-MAD choosing the steps, 4 runs (3 to 27 atoms): 12 to 97 s each on 8 vCPUs (AMD EPYC, Intel Xeon).", "r²SCAN+rVV10 single point of a molecule in our DFT code, with a search for lower electronic states, 4 runs (3 to 27 atoms): 14 to 103 s each on 8 vCPUs (AMD EPYC, Intel Xeon).", "search for the step's paths with the learned potential PET-MAD and D3(BJ) (163 atoms): 4,650 s on 16 vCPUs (Intel Xeon).", "searches for saddles and their ends with a learned potential, and not DFT, 3 runs (163 atoms): 45 to 550 s each on one shared H100.", "turning groups about their bonds, with no energies: 3 s on 4 vCPUs (AMD EPYC).", "r²SCAN+rVV10 search for saddles and their ends in our DFT code, with the learned potential PET-MAD choosing the steps (163 atoms): 5,742 s on 16 vCPUs (Intel Xeon).", "rev-vdW-DF2 single point in our DFT code, with a search for lower electronic states, 2 runs (158 to 160 atoms): 70 to 73 s each on 16 vCPUs (AMD EPYC).", "RPBE single point in our DFT code, with a search for lower electronic states, 2 runs (158 to 160 atoms): 48 to 57 s each on 16 vCPUs (AMD EPYC).", "HSE06-D3(BJ) single point in our DFT code, with a search for lower electronic states, 2 runs (158 to 160 atoms): 19 to 20 s each on one H100.", "ωB97M-V single point in our DFT code, with a search for lower electronic states, 2 runs (158 to 160 atoms): 42 to 43 s each on one H100.", "rev-vdW-DF2 single point of a molecule in our DFT code, with a search for lower electronic states, 2 runs (3 to 5 atoms): 11 to 19 s each on 8 vCPUs (AMD EPYC).", "RPBE single point of a molecule in our DFT code, with a search for lower electronic states, 2 runs (3 to 5 atoms): 6 to 10 s each on 8 vCPUs (AMD EPYC).", "HSE06-D3(BJ) single point of a molecule in our DFT code, with a search for lower electronic states, 2 runs (3 to 5 atoms): 12 to 17 s each on 8 vCPUs (AMD EPYC).", "ωB97M-V single point of a molecule in our DFT code, with a search for lower electronic states, 2 runs (3 to 5 atoms): 34 to 50 s each on 8 vCPUs (AMD EPYC).", "rev-vdW-DF2 single points on 5 structures in our DFT code, with a search for lower electronic states (163 atoms): 757 s on 16 vCPUs (AMD EPYC).", "RPBE single points on 5 structures in our DFT code, with a search for lower electronic states (163 atoms): 267 s on 16 vCPUs (AMD EPYC).", "HSE06-D3(BJ) single points on 5 structures in our DFT code, with a search for lower electronic states (163 atoms): 119 s on one H100.", "ωB97M-V single points on 5 structures in our DFT code, with a search for lower electronic states (163 atoms): 193 s on one H100.", "r²SCAN+rVV10 force constants by finite differences in our DFT code, 6 runs (158 to 163 atoms): 1,019 to 3,802 s each on 16 vCPUs (AMD EPYC, AMD EPYC 9755, Intel Xeon).", "r²SCAN+rVV10 force constants by finite differences in our DFT code, 2 runs (3 to 5 atoms): 35 to 90 s each on 8 vCPUs (AMD EPYC)."]}